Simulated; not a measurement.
{"formula": "Ta5GeB2", "space_group": "I4/mcm", "property": "surface energy and work function", "of": {"face": "(0 0 1)", "terminations": ["Ge, with 2 Ta at 1.31 Å beneath it as cut", "2 Ta, with TaB2 at 1.59 Å beneath it as cut"]}, "method": {"name": "r²SCAN on a slab", "program": "dft", "known_error": "In our r²SCAN tests, work functions were 0.2 eV too low on average and up to 0.7 (37 faces of 16 crystals), and five elements' mean surface energies within 21% of measurement; compounds' are untested."}, "notes": ["The surface stress is rough: in our test on one face of a metal, it went from 0.8 to 1.9 N/m with the mesh and the thickness.", "The cut breaks 30.7 Ta–Ta (3.01 to 3.34 Å) and 25.6 Ta–Ge (2.67 to 2.90 Å) bonds per nm², for the two new faces together.", "The slab's two sides differ, so its energy and stress are their means, and any pair of numbers is in the order of the terminations.", "The slab is bare and stoichiometric. A learned potential (PET-OMat) chose its cut and starting positions, from which r²SCAN relaxed it, with its middle held. A reconstruction may have been missed, and no other thickness was tried.", "The values leave out spin–orbit coupling."], "structure": {"cell": {"a": 6.248, "c": 11.614}, "sites": [["Ta", "4c", 0, 0, 0], ["Ta", "16l", 0.166, 0.666, 0.1373], ["Ge", "4a", 0, 0, 0.25], ["B", "8h", 0.3803, 0.8803, 0]], "relaxed_in": "r²SCAN", "starting_structure": "a calculated one from the Materials Project", "slab": {"atoms": 32, "thickness_A": 11.6, "surface_cell": {"a": 6.25, "b": 6.25, "gamma": 90.0}}}, "values": {"mean_surface_energy_J_per_m2": 2.74, "work_function_eV": [4.98, 4.41], "mean_tensile_surface_stress_averaged_over_directions_N_per_m": 3.6, "outer_atoms_move_out_from_slab_middle_A": [{"Ge": -0.06}, {"Ta": -0.05}]}, "ground_state": {"method": "r²SCAN", "program": "dft", "energy_above_hull_meV_per_atom": 0, "magnetic_order": "none"}, "notes_on_the_results": {"notes": ["Another cut of this face gives 2.66 J/m²."]}, "run_times": {"this_property": ["The learned potential PET-OMat, first guess at the structure, which DFT may not use (16 atoms): 9 s on 4 vCPUs (Intel Xeon).", "The learned potential PET-OMat, screening and relaxations of candidate slabs, 3 runs (at most 112 atoms): from 62 s (1 face) to 4.9 min (13 faces) on 16 vCPUs (Intel Xeon), summing to 7.1 min.", "r²SCAN relaxation in a fixed cell (32 atoms, 36 k-points, cell with vacuum, 5 steps): 3.0 min on 4 vCPUs (Intel Xeon Platinum 8175M).", "r²SCAN relaxation in a fixed cell, 5 runs (cell with vacuum): from 43 s (64 atoms, 25 k-points, 6 steps) to 2.9 min (96 atoms, 20 k-points, 7 steps) on 16 vCPUs, summing to 8.6 min.", "r²SCAN single point, 5 runs: from 69 s (16 atoms, 972 k-points) to 4.2 min (32 atoms, 588 k-points) on 4 vCPUs, summing to 12 min.", "r²SCAN single point, 7 runs: from 35 s (16 atoms, 960 k-points) to 4.7 min (32 atoms, 480 k-points) on 16 vCPUs, summing to 16 min.", "Together these used 9.4 vCPU-hours.", "These runs were for 6 cuts of its faces together."]}}